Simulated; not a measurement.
{"material": "ScGa on InGaP₂(110)", "family": "metallic compounds on III–V and II–VI semiconductors", "design": {"semiconductor": "InGaP2", "face": "(110)", "contact": "ScGa"}, "name": "ScGa on InGaP₂(110)", "semiconductor": "InGaP2", "semiconductor_face": "(110)", "contact": "ScGa", "contact_structure": "relaxed from COD 2310243", "contact_space_group": "Cmcm", "spin": "none, so any magnetic order is left out", "terminating_element": null, "segregated_element": null, "method": "Periodic cells of alternating semiconductor and contact, each with two interfaces and its own orientation of the contact, which takes the strain. The learned potential PET-MAD chose each cell's endings and arrangement. Our DFT code then relaxed all but the semiconductor's middle in r²SCAN (PAW, 480 eV). A barrier joins r²SCAN's Fermi level to the bulk's HSE06 band edges through the electrostatic potential in that middle, with spin–orbit coupling in the valence edge. It and the interface energy are means of the cell's two interfaces. The interface energy is against the bulk semiconductor and the strained contact, whose strain energy is the learned potential's, at the chemical potentials given, which are in the middle of any range that is left free, and against the pure element for any added atoms. That with no reservoir has each cell at the potentials that favour it least, of those that the two crystals allow with the difference between the two mixed elements held as given. A relaxation has settled once its forces are under 0.12 eV/Å and the next step promises under 0.03 eV, or once they are under 0.35 eV/Å and two steps have gained under 0.03 eV.", "check_against_measurements": {"summary": "This method failed its comparison with measurements on such contacts. Against 47 published barriers of cleanly laid contacts on III–V crystals, nearly all pure metals and two on an antimony-covered face, it was 0.30 eV off (root mean square), and 0.19 eV too low on average. The difference between two contacts on one crystal was 0.22 eV off, which is worse than the 0.17 eV of predicting none, though the difference between two semiconductors under one metal did beat that. These compounds, the ordered alloys and interface energies are unchecked. So these values are this method's, and aren't known to be a real contact's.", "properties": {}}, "notes": ["every interface is clean and at 0 K; the search lets the outer 3 to 4 Å of each crystal mix, which for a reactive metal can take up most or all of the contact, as that may be only 11 Å thick", "the search is short and can miss the lowest arrangement, and the barriers have no image lowering or band bending", "the k-mesh is shifted to leave out the zone's centre, so states at a band's very edge aren't sampled; a negative barrier means that the Fermi level lies in the band, and its size is rough", "VASP supplied the band edges' small steps from the k-mesh to the true extrema, and the spin–orbit shift", "the two mixed elements' chemical potentials differ as the energies of formation of InP and GaP do, or as nearly as the contact allows", "InGaP₂ is an ordered crystal, which stands for the alloy with equal parts"], "caution": "Some of these results are doubtful; see the notes after them.", "electron_barrier_eV": 0.55, "hole_barrier_eV": 1.18, "hse06_band_gap_eV": 1.73, "interface_energy_J_per_m2": -0.5, "interface_energy_with_no_reservoir_J_per_m2": -0.05, "values_are": "means over the cells", "cells_without_a_result": 0, "barrier_standard_error_eV": 0.1, "barrier_standard_error_is": "from the difference between a cell's two interfaces", "chemical_potentials_against_the_elements_eV": {"In": -0.35, "Ga": -0.64, "P": -0.35, "Sc": -0.76}, "cells": [{"contact_face": "(110)", "contact_strains_percent": [4.4, 3.5], "area_angstrom2": 45.7, "formula": "Ga24In10P26Sc17", "electron_barrier_eV": 0.44, "hole_barrier_eV": 1.3, "interface_energy_J_per_m2": -0.65, "rough_electron_barriers_at_the_semiconductors_upper_and_lower_faces_from_the_field_in_its_middle_eV": [0.07, 0.8], "depth_of_the_deepest_atom_whose_bonding_differs_from_the_bulks_angstrom": 3.9, "k_mesh": [4, 4, 1], "largest_force_eV_per_angstrom": 0.068, "relaxation_settled": true, "thickest_mixed_layer_angstrom": 2.0, "contact_atoms": 29, "contact_atoms_over_3.6_angstrom_from_the_semiconductors": 17, "structure_from_the_learned_potential": {"lattice_angstrom": [[4.002, 5.714, 0.0], [-4.002, 5.714, 0.0], [0.558, 1.41, 36.996]], "species": ["Ga", "Ga", "Ga", "Ga", "Sc", "Sc", "Sc", "Sc", "P", "P", "P", "P", "Ga", "Ga", "In", "In", "P", "P", "Ga", "P", "Ga", "P", "P", "In", "P", "In", "Ga", "P", "Ga", "P", "P", "In", "P", "In", "Ga", "P", "Ga", "P", "P", "In", "P", "In", "Ga", "P", "Ga", "P", "P", "In", "In", "P", "Ga", "P", "P", "Ga", "Sc", "P", "P", "Sc", "Sc", "Sc", "Sc", "Ga", "Ga", "Ga", "Ga", "Sc", "Sc", "Sc", "Sc", "Ga", "Ga", "Ga", "Ga", "Sc", "Sc", "Sc", "Sc"], "cartesian_positions_angstrom": [[0.005, 8.721, -15.084], [0.006, 3.008, -15.087], [2.007, 7.262, -14.345], [-1.996, 7.261, -14.346], [-1.996, 4.418, -13.462], [2.006, 4.416, -13.458], [0.004, 1.644, -12.172], [0.004, 7.362, -12.172], [0.005, 10.119, -11.887], [0.003, 4.403, -11.886], [2.008, 7.049, -10.182], [-1.993, 7.05, -10.182], [0.009, 11.304, -9.861], [0.009, 5.589, -9.862], [-1.997, 8.498, -8.091], [2.005, 8.497, -8.092], [0.004, 4.339, -7.921], [0.004, 10.053, -7.921], [4.002, 5.714, -6.003], [-2.001, 7.021, -6.003], [0.0, 5.714, -6.003], [2.001, 7.021, -6.003], [0.0, 10.119, -4.002], [2.001, 2.857, -4.002], [0.0, 4.406, -4.002], [-2.001, 2.857, -4.002], [4.002, 5.714, -2.001], [-2.001, 7.021, -2.001], [0.0, 5.714, -2.001], [2.001, 7.021, -2.001], [0.0, 10.119, 0.0], [2.001, 2.857, 0.0], [0.0, 4.406, 0.0], [-2.001, 2.857, 0.0], [4.002, 5.714, 2.001], [-2.001, 7.021, 2.001], [0.0, 5.714, 2.001], [2.001, 7.021, 2.001], [0.0, 10.119, 4.002], [2.001, 2.857, 4.002], [0.0, 4.406, 4.002], [-2.001, 2.857, 4.002], [4.002, 5.714, 6.003], [-2.001, 7.021, 6.003], [0.0, 5.714, 6.003], [2.001, 7.021, 6.003], [-0.059, 4.317, 7.931], [-1.95, 8.686, 7.909], [1.971, 8.478, 8.026], [0.056, 10.283, 8.131], [-0.285, 5.492, 9.945], [-1.802, 7.3, 10.004], [1.652, 6.949, 10.099], [0.065, 0.449, 10.185], [0.236, 9.136, 10.631], [-1.417, 4.204, 11.801], [2.608, 4.031, 12.539], [2.594, 6.846, 12.537], [-1.594, 7.038, 12.62], [0.378, 4.231, 13.705], [0.797, 9.949, 13.834], [0.62, 7.095, 14.56], [0.497, 1.379, 14.636], [-1.41, 5.692, 15.368], [2.552, 5.584, 15.408], [-1.433, 2.783, 16.299], [-1.432, 8.487, 16.228], [0.548, 5.759, 17.374], [-3.422, 5.749, 17.355], [0.576, 2.944, 18.326], [0.555, 8.656, 18.318], [-1.438, 7.112, 18.944], [2.568, 7.103, 18.913], [-1.44, 4.288, 19.924], [2.57, 4.293, 19.932], [0.574, 7.292, 20.996], [0.555, 1.579, 20.997]]}, "structure_relaxed_in_r2scan": {"lattice_angstrom": [[4.002, 5.714, 0.0], [-4.002, 5.714, 0.0], [0.556, 1.527, 37.003]], "species": ["Ga", "Ga", "Ga", "Ga", "Sc", "Sc", "Sc", "Sc", "P", "P", "P", "P", "Ga", "Ga", "In", "In", "P", "P", "Ga", "P", "Ga", "P", "P", "In", "P", "In", "Ga", "P", "Ga", "P", "P", "In", "P", "In", "Ga", "P", "Ga", "P", "P", "In", "P", "In", "Ga", "P", "Ga", "P", "P", "In", "In", "P", "Ga", "P", "P", "Ga", "Sc", "P", "P", "Sc", "Sc", "Sc", "Sc", "Ga", "Ga", "Ga", "Ga", "Sc", "Sc", "Sc", "Sc", "Ga", "Ga", "Ga", "Ga", "Sc", "Sc", "Sc", "Sc"], "cartesian_positions_angstrom": [[-0.003, 8.67, -15.077], [0.014, 2.96, -15.085], [2.01, 7.252, -14.307], [-1.998, 7.244, -14.317], [-1.996, 4.415, -13.498], [2.009, 4.421, -13.48], [-0.002, 1.713, -12.153], [0.016, 7.426, -12.158], [0.01, 10.144, -11.891], [0.002, 4.431, -11.894], [2.006, 7.036, -10.176], [-1.996, 7.043, -10.184], [0.007, 11.31, -9.863], [0.004, 5.598, -9.865], [-1.998, 8.496, -8.107], [2.004, 8.496, -8.105], [0.002, 4.341, -7.914], [0.003, 10.054, -7.913], [4.002, 5.714, -6.003], [-2.001, 7.021, -6.003], [0.0, 5.714, -6.003], [2.001, 7.021, -6.003], [0.0, 10.119, -4.002], [2.001, 2.857, -4.002], [0.0, 4.406, -4.002], [-2.001, 2.857, -4.002], [4.002, 5.714, -2.001], [-2.001, 7.021, -2.001], [0.0, 5.714, -2.001], [2.001, 7.021, -2.001], [0.0, 10.119, 0.0], [2.001, 2.857, 0.0], [0.0, 4.406, 0.0], [-2.001, 2.857, 0.0], [4.002, 5.714, 2.001], [-2.001, 7.021, 2.001], [0.0, 5.714, 2.001], [2.001, 7.021, 2.001], [0.0, 10.119, 4.002], [2.001, 2.857, 4.002], [0.0, 4.406, 4.002], [-2.001, 2.857, 4.002], [4.002, 5.714, 6.003], [-2.001, 7.021, 6.003], [0.0, 5.714, 6.003], [2.001, 7.021, 6.003], [-0.042, 4.318, 7.926], [-1.925, 8.687, 7.921], [1.983, 8.476, 8.037], [0.075, 10.285, 8.147], [-0.27, 5.48, 9.963], [-1.771, 7.283, 9.994], [1.679, 6.944, 10.092], [0.119, 0.452, 10.269], [0.205, 9.112, 10.623], [-1.417, 4.174, 11.733], [2.587, 4.009, 12.596], [2.564, 6.79, 12.544], [-1.614, 7.047, 12.642], [0.31, 4.199, 13.687], [0.826, 9.952, 13.8], [0.622, 7.103, 14.546], [0.468, 1.394, 14.617], [-1.425, 5.704, 15.341], [2.553, 5.609, 15.411], [-1.463, 2.78, 16.278], [-1.426, 8.48, 16.194], [0.552, 5.775, 17.327], [-3.434, 5.769, 17.32], [0.575, 2.944, 18.276], [0.546, 8.655, 18.288], [-1.44, 7.139, 18.967], [2.562, 7.138, 18.957], [-1.444, 4.301, 19.919], [2.569, 4.303, 19.919], [0.574, 7.391, 20.971], [0.547, 1.676, 20.968]]}}, {"contact_face": "(010)", "contact_strains_percent": [2.8, -5.3], "area_angstrom2": 91.5, "formula": "Ga52In25P56Sc38", "electron_barrier_eV": 0.54, "hole_barrier_eV": 1.19, "interface_energy_J_per_m2": -0.57, "depth_of_the_deepest_atom_whose_bonding_differs_from_the_bulks_angstrom": 3.7, "k_mesh": [6, 2, 1], "largest_force_eV_per_angstrom": 0.045, "relaxation_settled": true, "thickest_mixed_layer_angstrom": 5.4, "contact_atoms": 62, "contact_atoms_over_3.6_angstrom_from_the_semiconductors": 30, "structure_from_the_learned_potential": {"lattice_angstrom": [[0.0, 5.714, 0.0], [-16.008, 0.0, 0.0], [0.618, -2.017, 40.311]], "species": ["Ga", "Ga", "Ga", "Ga", "Ga", "Ga", "Ga", "Sc", "Sc", "Sc", "Sc", "Sc", "Sc", "Sc", "Sc", "Sc", "Sc", "P", "P", "Sc", "Ga", "P", "P", "P", "Ga", "In", "Sc", "In", "Sc", "In", "Sc", "P", "Ga", "In", "P", "P", "P", "P", "P", "P", "Ga", "Ga", "Ga", "Ga", "In", "In", "In", "In", "P", "P", "P", "P", "Ga", "P", "Ga", "P", "Ga", "P", "Ga", "P", "P", "In", "P", "In", "P", "In", "P", "In", "Ga", "P", "Ga", "P", "Ga", "P", "Ga", "P", "P", "In", "P", "In", "P", "In", "P", "In", "Ga", "P", "Ga", "P", "Ga", "P", "Ga", "P", "P", "In", "P", "In", "P", "In", "P", "In", "Ga", "P", "Ga", "P", "Ga", "P", "Ga", "P", "P", "P", "P", "In", "In", "In", "P", "In", "Ga", "Ga", "Ga", "P", "P", "P", "Ga", "In", "P", "P", "P", "P", "P", "Sc", "Sc", "Sc", "Sc", "Sc", "Sc", "Sc", "Sc", "Sc", "Sc", "Sc", "Sc", "Ga", "Ga", "Ga", "Ga", "Ga", "Ga", "Ga", "Ga", "Ga", "Ga", "Ga", "Ga", "Sc", "Sc", "Sc", "Sc", "Sc", "Sc", "Sc", "Sc", "Sc", "Sc", "Sc", "Sc", "Ga", "Ga", "Ga", "Ga", "Ga", "Ga"], "cartesian_positions_angstrom": [[-13.511, 1.342, -18.212], [-2.987, 1.686, -18.191], [-10.694, 4.015, -18.315], [-0.245, 4.385, -18.186], [-5.833, 4.635, -18.175], [-8.168, 5.81, -17.819], [-8.42, 2.818, -17.725], [-3.002, 4.536, -17.724], [-13.489, 4.207, -17.693], [-0.242, 1.526, -17.64], [-5.739, 1.761, -17.603], [-10.805, 1.172, -17.56], [-10.602, 4.176, -15.546], [-13.587, 1.407, -15.345], [-2.883, 1.75, -15.301], [-5.657, 4.403, -15.284], [-8.11, 1.396, -15.265], [-2.983, 4.43, -15.212], [-0.239, 1.535, -15.049], [-0.316, 4.421, -15.074], [-13.456, 4.236, -14.992], [-5.496, 1.561, -14.957], [-10.676, 1.32, -14.809], [-8.22, 4.221, -14.463], [-12.336, 5.754, -13.369], [-2.834, 5.657, -12.95], [-9.651, 2.743, -12.646], [-13.285, 2.613, -12.614], [-9.478, 5.644, -12.576], [-6.808, 1.386, -12.527], [-0.198, 1.534, -12.484], [-0.507, 4.333, -12.174], [-2.624, 2.692, -12.004], [-7.038, 4.138, -11.878], [-11.558, 4.286, -11.697], [-4.382, 4.19, -11.606], [-14.084, 1.301, -10.269], [-9.951, 1.384, -10.255], [-2.015, 1.324, -10.046], [-5.957, 1.309, -10.018], [-0.053, 5.548, -10.05], [-11.982, 5.756, -9.903], [-4.03, 5.676, -9.791], [-7.988, 5.781, -9.772], [-14.019, 2.762, -8.114], [-10.019, 2.825, -8.067], [-1.958, 2.837, -8.001], [-5.981, 2.872, -8.004], [-15.977, 4.382, -8.027], [-12.036, 4.382, -7.986], [-8.018, 4.366, -7.937], [-3.957, 4.363, -7.888], [-12.006, 0.0, -6.003], [-14.007, 1.308, -6.003], [-8.004, 0.0, -6.003], [-10.005, 1.308, -6.003], [-4.002, 0.0, -6.003], [-6.003, 1.308, -6.003], [0.0, 0.0, -6.003], [-2.001, 1.308, -6.003], [-12.006, 4.406, -4.002], [-14.007, 2.857, -4.002], [-8.004, 4.406, -4.002], [-10.005, 2.857, -4.002], [-4.002, 4.406, -4.002], [-6.003, 2.857, -4.002], [0.0, 4.406, -4.002], [-2.001, 2.857, -4.002], [-12.006, 0.0, -2.001], [-14.007, 1.308, -2.001], [-8.004, 0.0, -2.001], [-10.005, 1.308, -2.001], [-4.002, 0.0, -2.001], [-6.003, 1.308, -2.001], [0.0, 0.0, -2.001], [-2.001, 1.308, -2.001], [-12.006, 4.406, 0.0], [-14.007, 2.857, 0.0], [-8.004, 4.406, 0.0], [-10.005, 2.857, 0.0], [-4.002, 4.406, 0.0], [-6.003, 2.857, 0.0], [0.0, 4.406, 0.0], [-2.001, 2.857, 0.0], [-12.006, 0.0, 2.001], [-14.007, 1.308, 2.001], [-8.004, 0.0, 2.001], [-10.005, 1.308, 2.001], [-4.002, 0.0, 2.001], [-6.003, 1.308, 2.001], [0.0, 0.0, 2.001], [-2.001, 1.308, 2.001], [-12.006, 4.406, 4.002], [-14.007, 2.857, 4.002], [-8.004, 4.406, 4.002], [-10.005, 2.857, 4.002], [-4.002, 4.406, 4.002], [-6.003, 2.857, 4.002], [0.0, 4.406, 4.002], [-2.001, 2.857, 4.002], [-12.006, 0.0, 6.003], [-14.007, 1.308, 6.003], [-8.004, 0.0, 6.003], [-10.005, 1.308, 6.003], [-4.002, 0.0, 6.003], [-6.003, 1.308, 6.003], [0.0, 0.0, 6.003], [-2.001, 1.308, 6.003], [-0.013, 4.327, 7.797], [-12.036, 4.392, 8.004], [-7.965, 4.466, 8.055], [-14.029, 2.839, 7.97], [-2.062, 2.858, 7.985], [-9.988, 2.897, 8.026], [-4.074, 4.357, 8.094], [-6.124, 2.627, 8.27], [-15.914, 5.487, 9.736], [-7.603, 0.484, 9.71], [-12.2, 5.74, 9.914], [-1.629, 1.421, 10.038], [-14.094, 1.426, 10.075], [-10.06, 1.211, 10.076], [-3.638, 5.709, 10.144], [-15.843, 3.173, 11.529], [-7.581, 5.172, 11.96], [-10.264, 2.365, 11.96], [-12.908, 4.977, 12.093], [-5.06, 2.325, 12.149], [-2.297, 4.869, 12.264], [-7.574, 2.338, 12.286], [-15.658, 5.897, 12.388], [-10.233, 5.171, 12.282], [-12.873, 2.263, 12.352], [-2.593, 2.182, 12.413], [-4.972, 5.094, 12.424], [-7.617, 5.205, 14.603], [-12.969, 5.165, 14.66], [-15.663, 2.469, 14.688], [-10.299, 2.191, 14.624], [-2.322, 5.26, 14.775], [-4.991, 2.351, 14.744], [-15.635, 5.292, 15.274], [-12.988, 2.292, 15.22], [-10.279, 5.074, 15.206], [-7.651, 2.331, 15.254], [-2.315, 2.369, 15.346], [-4.986, 5.248, 15.357], [-3.662, 0.982, 17.004], [-0.966, 3.84, 16.929], [-8.983, 0.79, 16.831], [-6.339, 3.846, 16.9], [-14.308, 0.944, 16.921], [-11.63, 3.677, 16.862], [-3.656, 3.85, 17.598], [-0.965, 0.989, 17.595], [-8.988, 3.601, 17.494], [-6.35, 1.052, 17.579], [-14.288, 3.789, 17.53], [-11.637, 0.798, 17.505], [-3.752, 1.134, 19.874], [-0.97, 3.857, 19.865], [-9.008, 0.458, 19.674], [-6.27, 4.12, 19.728], [-14.297, 0.875, 19.86], [-11.546, 3.52, 19.811], [-3.689, 4.012, 20.479], [-1.001, 1.0, 20.45], [-8.811, 3.353, 20.279], [-6.491, 1.247, 20.403], [-14.264, 3.714, 20.436], [-11.6, 0.638, 20.406]]}, "structure_relaxed_in_r2scan": {"lattice_angstrom": [[0.0, 5.714, 0.0], [-16.008, 0.0, 0.0], [0.629, -2.013, 40.235]], "species": ["Ga", "Ga", "Ga", "Ga", "Ga", "Ga", "Ga", "Sc", "Sc", "Sc", "Sc", "Sc", "Sc", "Sc", "Sc", "Sc", "Sc", "P", "P", "Sc", "Ga", "P", "P", "P", "Ga", "In", "Sc", "In", "Sc", "In", "Sc", "P", "Ga", "In", "P", "P", "P", "P", "P", "P", "Ga", "Ga", "Ga", "Ga", "In", "In", "In", "In", "P", "P", "P", "P", "Ga", "P", "Ga", "P", "Ga", "P", "Ga", "P", "P", "In", "P", "In", "P", "In", "P", "In", "Ga", "P", "Ga", "P", "Ga", "P", "Ga", "P", "P", "In", "P", "In", "P", "In", "P", "In", "Ga", "P", "Ga", "P", "Ga", "P", "Ga", "P", "P", "In", "P", "In", "P", "In", "P", "In", "Ga", "P", "Ga", "P", "Ga", "P", "Ga", "P", "P", "P", "P", "In", "In", "In", "P", "In", "Ga", "Ga", "Ga", "P", "P", "P", "Ga", "In", "P", "P", "P", "P", "P", "Sc", "Sc", "Sc", "Sc", "Sc", "Sc", "Sc", "Sc", "Sc", "Sc", "Sc", "Sc", "Ga", "Ga", "Ga", "Ga", "Ga", "Ga", "Ga", "Ga", "Ga", "Ga", "Ga", "Ga", "Sc", "Sc", "Sc", "Sc", "Sc", "Sc", "Sc", "Sc", "Sc", "Sc", "Sc", "Sc", "Ga", "Ga", "Ga", "Ga", "Ga", "Ga"], "cartesian_positions_angstrom": [[-13.523, 1.361, -18.183], [-2.986, 1.666, -18.13], [-10.701, 4.051, -18.288], [-0.248, 4.376, -18.124], [-5.861, 4.598, -18.032], [-8.184, 5.795, -17.767], [-8.44, 2.796, -17.719], [-3.012, 4.527, -17.644], [-13.486, 4.212, -17.645], [-0.237, 1.524, -17.59], [-5.71, 1.748, -17.536], [-10.838, 1.163, -17.549], [-10.552, 4.226, -15.546], [-13.548, 1.466, -15.317], [-2.859, 1.731, -15.23], [-5.575, 4.406, -15.063], [-8.115, 1.421, -15.236], [-2.904, 4.406, -15.156], [-0.22, 1.548, -14.988], [-0.266, 4.446, -15.02], [-13.406, 4.282, -14.99], [-5.483, 1.576, -14.88], [-10.675, 1.276, -14.813], [-8.199, 4.192, -14.44], [-12.307, 5.806, -13.331], [-2.831, 5.685, -12.9], [-9.761, 2.742, -12.706], [-13.419, 2.619, -12.531], [-9.467, 5.636, -12.548], [-6.828, 1.352, -12.524], [-0.366, 1.601, -12.398], [-0.461, 4.366, -12.184], [-2.731, 2.766, -12.164], [-7.162, 4.038, -11.748], [-11.608, 4.291, -11.677], [-4.505, 4.222, -11.676], [-14.051, 1.292, -10.215], [-9.961, 1.394, -10.254], [-2.015, 1.28, -10.123], [-5.962, 1.327, -10.009], [-0.025, 5.523, -10.06], [-11.969, 5.753, -9.88], [-4.049, 5.663, -9.836], [-7.978, 5.789, -9.808], [-14.011, 2.775, -8.111], [-9.999, 2.824, -8.08], [-1.968, 2.794, -8.063], [-5.98, 2.882, -8.016], [-15.992, 4.363, -8.012], [-12.017, 4.375, -7.954], [-8.017, 4.382, -7.935], [-3.951, 4.36, -7.904], [-12.006, 0.0, -6.003], [-14.007, 1.308, -6.003], [-8.004, 0.0, -6.003], [-10.005, 1.308, -6.003], [-4.002, 0.0, -6.003], [-6.003, 1.308, -6.003], [0.0, 0.0, -6.003], [-2.001, 1.308, -6.003], [-12.006, 4.406, -4.002], [-14.007, 2.857, -4.002], [-8.004, 4.406, -4.002], [-10.005, 2.857, -4.002], [-4.002, 4.406, -4.002], [-6.003, 2.857, -4.002], [0.0, 4.406, -4.002], [-2.001, 2.857, -4.002], [-12.006, 0.0, -2.001], [-14.007, 1.308, -2.001], [-8.004, 0.0, -2.001], [-10.005, 1.308, -2.001], [-4.002, 0.0, -2.001], [-6.003, 1.308, -2.001], [0.0, 0.0, -2.001], [-2.001, 1.308, -2.001], [-12.006, 4.406, 0.0], [-14.007, 2.857, 0.0], [-8.004, 4.406, 0.0], [-10.005, 2.857, 0.0], [-4.002, 4.406, 0.0], [-6.003, 2.857, 0.0], [0.0, 4.406, 0.0], [-2.001, 2.857, 0.0], [-12.006, 0.0, 2.001], [-14.007, 1.308, 2.001], [-8.004, 0.0, 2.001], [-10.005, 1.308, 2.001], [-4.002, 0.0, 2.001], [-6.003, 1.308, 2.001], [0.0, 0.0, 2.001], [-2.001, 1.308, 2.001], [-12.006, 4.406, 4.002], [-14.007, 2.857, 4.002], [-8.004, 4.406, 4.002], [-10.005, 2.857, 4.002], [-4.002, 4.406, 4.002], [-6.003, 2.857, 4.002], [0.0, 4.406, 4.002], [-2.001, 2.857, 4.002], [-12.006, 0.0, 6.003], [-14.007, 1.308, 6.003], [-8.004, 0.0, 6.003], [-10.005, 1.308, 6.003], [-4.002, 0.0, 6.003], [-6.003, 1.308, 6.003], [0.0, 0.0, 6.003], [-2.001, 1.308, 6.003], [-0.015, 4.333, 7.812], [-12.029, 4.408, 8.005], [-7.956, 4.458, 8.048], [-14.024, 2.859, 7.964], [-2.055, 2.86, 7.992], [-9.983, 2.905, 8.038], [-4.06, 4.367, 8.065], [-6.107, 2.628, 8.294], [-15.915, 5.503, 9.766], [-7.615, 0.469, 9.726], [-12.202, 5.766, 9.925], [-1.657, 1.406, 10.037], [-14.104, 1.446, 10.055], [-10.065, 1.249, 10.102], [-3.712, 5.72, 10.118], [-15.874, 3.14, 11.524], [-7.597, 5.161, 11.975], [-10.284, 2.389, 11.988], [-12.898, 5.012, 12.101], [-5.085, 2.341, 12.166], [-2.328, 4.864, 12.259], [-7.606, 2.341, 12.313], [-15.66, 5.857, 12.458], [-10.246, 5.197, 12.313], [-12.895, 2.266, 12.35], [-2.595, 2.167, 12.431], [-4.989, 5.09, 12.427], [-7.619, 5.21, 14.606], [-12.984, 5.19, 14.662], [-15.664, 2.45, 14.674], [-10.291, 2.21, 14.65], [-2.31, 5.29, 14.742], [-4.976, 2.34, 14.74], [-15.639, 5.278, 15.289], [-12.979, 2.316, 15.22], [-10.281, 5.089, 15.184], [-7.643, 2.339, 15.236], [-2.31, 2.376, 15.347], [-4.979, 5.244, 15.331], [-3.649, 0.966, 16.982], [-0.969, 3.826, 16.923], [-8.984, 0.83, 16.809], [-6.324, 3.822, 16.872], [-14.311, 0.952, 16.909], [-11.618, 3.693, 16.858], [-3.664, 3.862, 17.592], [-0.971, 0.984, 17.597], [-8.96, 3.658, 17.489], [-6.347, 1.005, 17.58], [-14.283, 3.79, 17.515], [-11.633, 0.794, 17.488], [-3.739, 1.138, 19.842], [-0.985, 3.857, 19.835], [-8.986, 0.51, 19.653], [-6.276, 4.073, 19.703], [-14.286, 0.876, 19.819], [-11.548, 3.55, 19.753], [-3.701, 3.981, 20.489], [-0.99, 0.99, 20.445], [-8.842, 3.443, 20.261], [-6.429, 1.18, 20.395], [-14.273, 3.724, 20.422], [-11.587, 0.677, 20.368]]}}, {"contact_face": "(010)", "contact_strains_percent": [-1.1, -1.5], "area_angstrom2": 91.5, "formula": "Ga51In27P57Sc34", "electron_barrier_eV": 0.52, "hole_barrier_eV": 1.21, "interface_energy_J_per_m2": -0.42, "k_mesh": [4, 2, 1], "largest_force_eV_per_angstrom": 0.067, "relaxation_settled": true, "thickest_mixed_layer_angstrom": 2.7, "contact_atoms": 58, "contact_atoms_over_3.6_angstrom_from_the_semiconductors": 33, "structure_from_the_learned_potential": {"lattice_angstrom": [[8.004, 0.0, 0.0], [0.0, 11.427, 0.0], [3.885, -2.712, 39.966]], "species": ["Ga", "Ga", "Ga", "Ga", "Ga", "Ga", "Sc", "Sc", "Sc", "Sc", "Sc", "Sc", "Sc", "P", "Sc", "Sc", "Sc", "Sc", "Ga", "Sc", "P", "P", "P", "P", "P", "Ga", "Ga", "Sc", "In", "In", "In", "In", "P", "P", "P", "P", "P", "Ga", "P", "Ga", "Ga", "Ga", "In", "In", "In", "In", "P", "P", "P", "P", "Ga", "P", "Ga", "P", "Ga", "P", "Ga", "P", "P", "In", "P", "In", "P", "In", "P", "In", "Ga", "P", "Ga", "P", "Ga", "P", "Ga", "P", "P", "In", "P", "In", "P", "In", "P", "In", "Ga", "P", "Ga", "P", "Ga", "P", "Ga", "P", "P", "In", "P", "In", "P", "In", "P", "In", "Ga", "P", "Ga", "P", "Ga", "P", "Ga", "P", "P", "P", "P", "P", "In", "In", "In", "In", "Ga", "Ga", "Ga", "Ga", "P", "P", "P", "P", "P", "P", "P", "P", "Sc", "Sc", "P", "Sc", "In", "In", "In", "Sc", "Sc", "Sc", "Sc", "Sc", "Sc", "Ga", "Ga", "Ga", "Ga", "Ga", "Ga", "Ga", "Ga", "Ga", "Ga", "Ga", "Ga", "Sc", "Sc", "Sc", "Sc", "Sc", "Sc", "Sc", "Sc", "Sc", "Sc", "Sc", "Sc", "Ga", "Ga", "Ga", "Ga", "Ga", "Ga"], "cartesian_positions_angstrom": [[4.102, 2.757, -17.998], [0.041, 2.762, -17.976], [4.076, 6.55, -17.937], [0.064, 6.548, -17.931], [4.085, 10.36, -17.882], [0.054, 10.354, -17.884], [2.071, 4.643, -17.545], [2.065, 0.876, -17.445], [6.086, 0.842, -17.355], [2.068, 8.467, -17.349], [6.069, 8.44, -17.317], [6.075, 4.658, -17.355], [4.234, 2.705, -15.104], [2.09, 4.505, -15.063], [4.032, 6.524, -15.013], [0.133, 6.512, -14.984], [7.933, 2.697, -14.986], [7.999, 10.356, -14.843], [2.06, 0.869, -14.79], [4.101, 10.343, -14.794], [2.06, 8.492, -14.773], [6.01, 0.783, -14.697], [6.075, 8.341, -14.651], [6.077, 4.693, -14.641], [2.102, 5.659, -13.204], [2.236, 2.986, -13.155], [6.861, 1.349, -12.486], [1.926, 0.403, -12.208], [4.536, 4.063, -12.201], [1.909, 8.503, -12.128], [5.942, 8.618, -12.1], [7.888, 3.992, -12.094], [3.906, 10.167, -11.973], [7.91, 10.273, -11.948], [5.958, 1.279, -10.178], [2.026, 6.924, -10.108], [6.05, 7.067, -10.079], [4.106, 5.652, -10.066], [1.963, 1.384, -9.945], [7.995, 5.642, -10.005], [3.972, 11.411, -9.898], [7.962, 11.447, -9.788], [6.0, 2.824, -8.07], [2.02, 8.49, -8.061], [6.002, 8.556, -8.009], [2.016, 2.936, -7.944], [4.041, 4.439, -8.02], [7.978, 4.418, -7.988], [3.993, 10.077, -7.969], [0.022, 10.048, -7.933], [8.004, 0.0, -6.003], [6.003, 7.021, -6.003], [8.004, 5.714, -6.003], [6.003, 1.308, -6.003], [4.002, 0.0, -6.003], [2.001, 7.021, -6.003], [4.002, 5.714, -6.003], [2.001, 1.308, -6.003], [8.004, 10.119, -4.002], [6.003, 8.57, -4.002], [8.004, 4.406, -4.002], [6.003, 2.857, -4.002], [4.002, 10.119, -4.002], [2.001, 8.57, -4.002], [4.002, 4.406, -4.002], [2.001, 2.857, -4.002], [8.004, 0.0, -2.001], [6.003, 7.021, -2.001], [8.004, 5.714, -2.001], [6.003, 1.308, -2.001], [4.002, 0.0, -2.001], [2.001, 7.021, -2.001], [4.002, 5.714, -2.001], [2.001, 1.308, -2.001], [8.004, 10.119, 0.0], [6.003, 8.57, 0.0], [8.004, 4.406, 0.0], [6.003, 2.857, 0.0], [4.002, 10.119, 0.0], [2.001, 8.57, 0.0], [4.002, 4.406, 0.0], [2.001, 2.857, 0.0], [8.004, 0.0, 2.001], [6.003, 7.021, 2.001], [8.004, 5.714, 2.001], [6.003, 1.308, 2.001], [4.002, 0.0, 2.001], [2.001, 7.021, 2.001], [4.002, 5.714, 2.001], [2.001, 1.308, 2.001], [8.004, 10.119, 4.002], [6.003, 8.57, 4.002], [8.004, 4.406, 4.002], [6.003, 2.857, 4.002], [4.002, 10.119, 4.002], [2.001, 8.57, 4.002], [4.002, 4.406, 4.002], [2.001, 2.857, 4.002], [8.004, 0.0, 6.003], [6.003, 7.021, 6.003], [8.004, 5.714, 6.003], [6.003, 1.308, 6.003], [4.002, 0.0, 6.003], [2.001, 7.021, 6.003], [4.002, 5.714, 6.003], [2.001, 1.308, 6.003], [7.986, 4.35, 7.894], [4.009, 4.367, 7.936], [0.002, 10.092, 7.995], [3.996, 10.121, 8.055], [6.004, 2.849, 7.996], [1.99, 2.865, 8.003], [5.999, 8.552, 8.033], [1.999, 8.54, 8.048], [7.973, 5.65, 9.816], [3.973, 5.696, 9.858], [4.005, 11.605, 9.912], [0.027, 11.406, 9.953], [6.08, 1.357, 10.016], [1.951, 1.363, 10.023], [1.912, 6.95, 10.061], [6.059, 7.049, 10.146], [3.952, 4.048, 11.828], [7.941, 4.313, 11.892], [0.022, 10.335, 12.059], [4.164, 11.117, 12.186], [5.79, 9.166, 12.295], [2.09, 5.822, 12.354], [3.902, 7.546, 12.417], [5.784, 5.781, 12.398], [1.882, 2.36, 12.396], [5.99, 2.3, 12.412], [2.266, 9.487, 12.793], [7.957, 11.354, 14.534], [7.951, 3.945, 14.556], [3.958, 3.901, 14.628], [3.972, 11.427, 14.69], [7.962, 7.675, 14.775], [3.952, 7.632, 14.904], [5.96, 9.514, 15.251], [1.935, 5.77, 15.239], [5.977, 5.772, 15.255], [1.936, 1.939, 15.208], [5.988, 1.941, 15.227], [1.959, 9.542, 15.474], [1.943, 7.598, 17.001], [5.981, 7.638, 16.969], [1.952, 11.505, 16.901], [5.983, 11.447, 16.843], [1.942, 3.859, 16.834], [5.976, 3.856, 16.85], [7.95, 9.564, 17.501], [3.981, 9.578, 17.524], [7.957, 1.96, 17.412], [3.97, 1.974, 17.398], [7.952, 5.726, 17.516], [3.968, 5.707, 17.514], [1.955, 7.639, 19.815], [5.958, 7.643, 19.824], [1.956, 11.47, 19.728], [5.962, 11.46, 19.727], [1.956, 3.855, 19.742], [5.96, 3.856, 19.739], [7.974, 9.543, 20.373], [3.944, 9.549, 20.378], [7.978, 1.957, 20.311], [3.943, 1.953, 20.309], [7.967, 5.747, 20.399], [3.953, 5.743, 20.397]]}, "structure_relaxed_in_r2scan": {"lattice_angstrom": [[8.004, 0.0, 0.0], [0.0, 11.427, 0.0], [3.919, -2.741, 39.931]], "species": ["Ga", "Ga", "Ga", "Ga", "Ga", "Ga", "Sc", "Sc", "Sc", "Sc", "Sc", "Sc", "Sc", "P", "Sc", "Sc", "Sc", "Sc", "Ga", "Sc", "P", "P", "P", "P", "P", "Ga", "Ga", "Sc", "In", "In", "In", "In", "P", "P", "P", "P", "P", "Ga", "P", "Ga", "Ga", "Ga", "In", "In", "In", "In", "P", "P", "P", "P", "Ga", "P", "Ga", "P", "Ga", "P", "Ga", "P", "P", "In", "P", "In", "P", "In", "P", "In", "Ga", "P", "Ga", "P", "Ga", "P", "Ga", "P", "P", "In", "P", "In", "P", "In", "P", "In", "Ga", "P", "Ga", "P", "Ga", "P", "Ga", "P", "P", "In", "P", "In", "P", "In", "P", "In", "Ga", "P", "Ga", "P", "Ga", "P", "Ga", "P", "P", "P", "P", "P", "In", "In", "In", "In", "Ga", "Ga", "Ga", "Ga", "P", "P", "P", "P", "P", "P", "P", "P", "Sc", "Sc", "P", "Sc", "In", "In", "In", "Sc", "Sc", "Sc", "Sc", "Sc", "Sc", "Ga", "Ga", "Ga", "Ga", "Ga", "Ga", "Ga", "Ga", "Ga", "Ga", "Ga", "Ga", "Sc", "Sc", "Sc", "Sc", "Sc", "Sc", "Sc", "Sc", "Sc", "Sc", "Sc", "Sc", "Ga", "Ga", "Ga", "Ga", "Ga", "Ga"], "cartesian_positions_angstrom": [[4.057, 2.786, -17.935], [0.014, 2.79, -17.916], [4.044, 6.588, -17.914], [0.021, 6.585, -17.909], [4.056, 10.386, -17.844], [0.022, 10.378, -17.847], [2.04, 4.682, -17.484], [2.038, 0.897, -17.439], [6.044, 0.872, -17.275], [2.032, 8.477, -17.35], [6.037, 8.49, -17.323], [6.029, 4.679, -17.356], [4.221, 2.756, -15.043], [2.023, 4.554, -14.973], [3.965, 6.527, -14.986], [0.062, 6.546, -15.004], [7.89, 2.755, -15.0], [7.992, 10.35, -14.777], [2.039, 0.872, -14.805], [4.077, 10.344, -14.765], [2.026, 8.533, -14.805], [6.04, 0.807, -14.613], [6.023, 8.361, -14.658], [6.027, 4.748, -14.708], [1.987, 5.84, -13.163], [2.148, 2.905, -13.19], [6.122, 2.063, -12.531], [1.991, 0.322, -12.225], [4.37, 4.096, -12.182], [2.014, 8.458, -12.082], [6.014, 8.609, -12.088], [7.986, 3.991, -12.031], [3.976, 10.136, -11.931], [8.051, 10.126, -11.922], [6.03, 1.245, -10.185], [2.043, 6.913, -10.044], [6.04, 7.032, -10.082], [4.084, 5.628, -10.044], [2.007, 1.362, -9.978], [8.008, 5.64, -9.987], [4.022, 11.409, -9.886], [8.014, 11.389, -9.862], [6.012, 2.798, -8.101], [2.027, 8.51, -8.058], [6.018, 8.542, -8.036], [2.017, 2.915, -7.97], [4.05, 4.407, -7.993], [7.979, 4.399, -7.962], [4.016, 10.078, -7.954], [0.026, 10.059, -7.938], [8.004, 0.0, -6.003], [6.003, 7.021, -6.003], [8.004, 5.714, -6.003], [6.003, 1.308, -6.003], [4.002, 0.0, -6.003], [2.001, 7.021, -6.003], [4.002, 5.714, -6.003], [2.001, 1.308, -6.003], [8.004, 10.119, -4.002], [6.003, 8.57, -4.002], [8.004, 4.406, -4.002], [6.003, 2.857, -4.002], [4.002, 10.119, -4.002], [2.001, 8.57, -4.002], [4.002, 4.406, -4.002], [2.001, 2.857, -4.002], [8.004, 0.0, -2.001], [6.003, 7.021, -2.001], [8.004, 5.714, -2.001], [6.003, 1.308, -2.001], [4.002, 0.0, -2.001], [2.001, 7.021, -2.001], [4.002, 5.714, -2.001], [2.001, 1.308, -2.001], [8.004, 10.119, 0.0], [6.003, 8.57, 0.0], [8.004, 4.406, 0.0], [6.003, 2.857, 0.0], [4.002, 10.119, 0.0], [2.001, 8.57, 0.0], [4.002, 4.406, 0.0], [2.001, 2.857, 0.0], [8.004, 0.0, 2.001], [6.003, 7.021, 2.001], [8.004, 5.714, 2.001], [6.003, 1.308, 2.001], [4.002, 0.0, 2.001], [2.001, 7.021, 2.001], [4.002, 5.714, 2.001], [2.001, 1.308, 2.001], [8.004, 10.119, 4.002], [6.003, 8.57, 4.002], [8.004, 4.406, 4.002], [6.003, 2.857, 4.002], [4.002, 10.119, 4.002], [2.001, 8.57, 4.002], [4.002, 4.406, 4.002], [2.001, 2.857, 4.002], [8.004, 0.0, 6.003], [6.003, 7.021, 6.003], [8.004, 5.714, 6.003], [6.003, 1.308, 6.003], [4.002, 0.0, 6.003], [2.001, 7.021, 6.003], [4.002, 5.714, 6.003], [2.001, 1.308, 6.003], [7.984, 4.358, 7.894], [4.011, 4.378, 7.939], [0.008, 10.092, 7.99], [3.993, 10.114, 8.042], [6.006, 2.855, 7.999], [1.99, 2.874, 8.009], [6.001, 8.556, 8.041], [2.0, 8.53, 8.066], [7.974, 5.646, 9.834], [3.987, 5.678, 9.893], [4.009, 11.611, 9.903], [0.03, 11.433, 9.942], [6.074, 1.37, 10.009], [1.962, 1.384, 10.028], [1.915, 6.939, 10.065], [6.059, 7.052, 10.145], [3.973, 4.085, 11.844], [7.93, 4.282, 11.893], [0.027, 10.375, 12.047], [4.181, 11.101, 12.176], [5.81, 9.118, 12.297], [2.074, 5.804, 12.381], [3.873, 7.565, 12.401], [5.808, 5.808, 12.436], [1.922, 2.365, 12.417], [5.948, 2.261, 12.435], [2.242, 9.494, 12.795], [7.947, 11.373, 14.544], [7.951, 3.911, 14.529], [3.944, 3.881, 14.615], [3.972, 11.451, 14.664], [7.954, 7.692, 14.736], [3.941, 7.633, 14.868], [5.956, 9.527, 15.231], [1.919, 5.76, 15.226], [5.975, 5.756, 15.242], [1.918, 1.933, 15.216], [5.989, 1.952, 15.234], [1.946, 9.56, 15.454], [1.943, 7.606, 16.966], [5.979, 7.65, 16.946], [1.946, 11.491, 16.929], [5.977, 11.438, 16.867], [1.938, 3.864, 16.849], [5.966, 3.857, 16.87], [7.945, 9.538, 17.532], [3.973, 9.56, 17.542], [7.952, 1.968, 17.438], [3.962, 1.97, 17.43], [7.944, 5.749, 17.524], [3.968, 5.727, 17.511], [1.954, 7.65, 19.79], [5.952, 7.674, 19.798], [1.955, 11.485, 19.724], [5.952, 11.456, 19.726], [1.953, 3.841, 19.723], [5.952, 3.846, 19.726], [7.983, 9.547, 20.388], [3.926, 9.555, 20.401], [7.966, 1.945, 20.332], [3.939, 1.947, 20.334], [7.96, 5.752, 20.382], [3.945, 5.75, 20.373]]}}, {"contact_face": "(010)", "contact_strains_percent": [3.5, -5.9], "area_angstrom2": 91.5, "formula": "Ga63In25P55Sc44", "electron_barrier_eV": 0.72, "hole_barrier_eV": 1.02, "interface_energy_J_per_m2": -0.36, "rough_electron_barriers_at_the_semiconductors_upper_and_lower_faces_from_the_field_in_its_middle_eV": [0.91, 0.52], "k_mesh": [4, 2, 1], "largest_force_eV_per_angstrom": 0.089, "relaxation_settled": true, "thickest_mixed_layer_angstrom": 2.7, "contact_atoms": 79, "contact_atoms_over_3.6_angstrom_from_the_semiconductors": 51, "structure_from_the_learned_potential": {"lattice_angstrom": [[8.004, 0.0, 0.0], [0.0, 11.427, 0.0], [-2.284, -2.584, 43.773]], "species": ["Ga", "Ga", "Ga", "Ga", "Ga", "Ga", "Sc", "Sc", "Sc", "Sc", "Sc", "Sc", "Sc", "Sc", "Sc", "Sc", "Sc", "Sc", "P", "P", "P", "P", "Ga", "Ga", "P", "P", "Ga", "In", "Sc", "In", "Sc", "P", "P", "In", "In", "Ga", "P", "P", "P", "P", "Ga", "Ga", "Ga", "Ga", "In", "In", "In", "In", "P", "P", "P", "P", "Ga", "P", "Ga", "P", "Ga", "P", "Ga", "P", "P", "In", "P", "In", "P", "In", "P", "In", "Ga", "P", "Ga", "P", "Ga", "P", "Ga", "P", "P", "In", "P", "In", "P", "In", "P", "In", "Ga", "P", "Ga", "P", "Ga", "P", "Ga", "P", "P", "In", "P", "In", "P", "In", "P", "In", "Ga", "P", "Ga", "P", "Ga", "P", "Ga", "P", "P", "P", "P", "P", "In", "In", "In", "In", "Ga", "Ga", "Ga", "P", "Ga", "P", "P", "In", "P", "P", "P", "Sc", "Sc", "Sc", "Sc", "Sc", "Sc", "Ga", "Ga", "Ga", "P", "Ga", "Ga", "Ga", "Ga", "Ga", "Ga", "Ga", "Ga", "Sc", "Sc", "Sc", "Sc", "Sc", "Sc", "Sc", "Sc", "Sc", "Sc", "Sc", "Sc", "Ga", "Ga", "Ga", "Ga", "Ga", "Ga", "Ga", "Ga", "Ga", "Ga", "Ga", "Ga", "Sc", "Sc", "Sc", "Sc", "Sc", "Sc", "Sc", "Sc", "Sc", "Sc", "Sc", "Sc", "Ga", "Ga", "Ga", "Ga", "Ga", "Ga"], "cartesian_positions_angstrom": [[8.005, 1.552, -18.436], [4.01, 1.548, -18.432], [4.009, 5.376, -18.374], [8.007, 5.377, -18.37], [8.002, 9.15, -18.305], [4.012, 9.156, -18.299], [2.007, 3.47, -17.823], [6.006, 3.482, -17.818], [6.012, 11.101, -17.76], [1.999, 11.093, -17.761], [2.008, 7.237, -17.706], [6.004, 7.245, -17.672], [7.997, 1.84, -15.578], [4.012, 1.836, -15.572], [0.095, 8.98, -15.371], [3.911, 8.995, -15.353], [0.041, 5.337, -15.247], [3.969, 5.337, -15.248], [2.004, 3.525, -15.21], [2.006, 7.164, -15.109], [6.004, 3.548, -15.199], [6.005, 7.155, -15.041], [1.986, 11.171, -15.0], [6.01, 11.173, -14.912], [3.923, 11.754, -13.555], [8.06, 0.365, -13.533], [6.016, 9.072, -13.501], [2.031, 2.554, -12.564], [2.012, 6.676, -12.535], [6.052, 2.765, -12.535], [6.005, 6.428, -12.466], [0.064, 4.848, -12.302], [3.951, 4.84, -12.301], [0.541, 9.573, -12.163], [3.498, 9.562, -12.124], [6.038, 9.342, -10.994], [2.005, 1.199, -10.187], [6.008, 1.358, -10.168], [2.007, 7.121, -10.032], [6.012, 7.114, -9.957], [7.91, 11.337, -9.994], [4.102, 11.341, -9.996], [3.944, 5.741, -9.998], [0.067, 5.742, -9.996], [2.005, 2.756, -8.127], [6.006, 2.816, -8.077], [2.007, 8.6, -7.978], [6.007, 8.649, -7.877], [3.998, 4.369, -8.049], [0.013, 4.368, -8.048], [0.016, 10.144, -7.952], [3.997, 10.146, -7.954], [8.004, 0.0, -6.003], [6.003, 7.021, -6.003], [8.004, 5.714, -6.003], [6.003, 1.308, -6.003], [4.002, 0.0, -6.003], [2.001, 7.021, -6.003], [4.002, 5.714, -6.003], [2.001, 1.308, -6.003], [8.004, 10.119, -4.002], [6.003, 8.57, -4.002], [8.004, 4.406, -4.002], [6.003, 2.857, -4.002], [4.002, 10.119, -4.002], [2.001, 8.57, -4.002], [4.002, 4.406, -4.002], [2.001, 2.857, -4.002], [8.004, 0.0, -2.001], [6.003, 7.021, -2.001], [8.004, 5.714, -2.001], [6.003, 1.308, -2.001], [4.002, 0.0, -2.001], [2.001, 7.021, -2.001], [4.002, 5.714, -2.001], [2.001, 1.308, -2.001], [8.004, 10.119, 0.0], [6.003, 8.57, 0.0], [8.004, 4.406, 0.0], [6.003, 2.857, 0.0], [4.002, 10.119, 0.0], [2.001, 8.57, 0.0], [4.002, 4.406, 0.0], [2.001, 2.857, 0.0], [8.004, 0.0, 2.001], [6.003, 7.021, 2.001], [8.004, 5.714, 2.001], [6.003, 1.308, 2.001], [4.002, 0.0, 2.001], [2.001, 7.021, 2.001], [4.002, 5.714, 2.001], [2.001, 1.308, 2.001], [8.004, 10.119, 4.002], [6.003, 8.57, 4.002], [8.004, 4.406, 4.002], [6.003, 2.857, 4.002], [4.002, 10.119, 4.002], [2.001, 8.57, 4.002], [4.002, 4.406, 4.002], [2.001, 2.857, 4.002], [8.004, 0.0, 6.003], [6.003, 7.021, 6.003], [8.004, 5.714, 6.003], [6.003, 1.308, 6.003], [4.002, 0.0, 6.003], [2.001, 7.021, 6.003], [4.002, 5.714, 6.003], [2.001, 1.308, 6.003], [4.031, 4.306, 7.873], [4.002, 10.081, 7.939], [7.987, 10.076, 7.952], [-0.008, 4.458, 8.024], [1.951, 2.879, 8.01], [6.052, 2.835, 8.007], [2.011, 8.505, 8.113], [6.006, 8.49, 8.125], [4.205, 5.673, 9.709], [7.88, 11.55, 9.791], [3.861, 11.515, 9.809], [1.876, 1.431, 10.08], [7.932, 5.458, 10.19], [5.87, 1.415, 10.095], [6.081, 6.957, 10.292], [2.184, 7.09, 10.566], [3.709, 9.858, 11.532], [7.796, 9.967, 11.588], [3.716, 4.499, 11.851], [6.113, 4.93, 12.492], [1.741, 0.621, 12.502], [5.807, 8.5, 12.542], [1.339, 4.859, 12.582], [5.771, 0.651, 12.544], [1.617, 8.604, 12.925], [3.65, 6.614, 13.193], [7.722, 2.675, 13.268], [3.75, 2.599, 13.316], [7.735, 6.694, 13.673], [3.751, 10.367, 13.771], [7.709, 10.477, 13.83], [1.703, 2.833, 14.843], [5.764, 2.794, 14.861], [5.663, 6.51, 14.998], [1.8, 6.467, 15.101], [1.735, 10.375, 15.217], [5.718, 10.385, 15.227], [7.702, 4.637, 15.623], [3.711, 1.012, 15.666], [3.757, 4.579, 15.658], [3.731, 8.378, 15.746], [7.749, 0.994, 15.738], [7.714, 8.386, 15.777], [5.709, 6.582, 17.898], [5.732, 2.782, 17.857], [5.726, 10.402, 17.988], [1.738, 6.58, 17.929], [1.724, 2.792, 17.859], [1.728, 10.409, 17.989], [3.731, 4.659, 18.554], [3.725, 0.91, 18.572], [3.725, 8.481, 18.621], [7.723, 4.681, 18.541], [7.731, 0.908, 18.596], [7.728, 8.469, 18.621], [5.729, 4.677, 20.188], [5.724, 0.912, 20.206], [5.727, 8.469, 20.241], [1.723, 4.674, 20.185], [1.729, 0.911, 20.208], [1.724, 8.473, 20.244], [3.726, 2.799, 20.883], [3.727, 10.41, 20.854], [3.725, 6.566, 20.889], [7.728, 2.798, 20.883], [7.726, 10.411, 20.857], [7.729, 6.568, 20.893], [5.724, 4.702, 23.107], [5.72, 0.895, 23.093], [5.724, 8.46, 23.129], [1.723, 4.702, 23.107], [1.727, 0.895, 23.094], [1.722, 8.461, 23.13], [3.724, 2.814, 23.767], [3.723, 10.387, 23.72], [3.722, 6.566, 23.823], [7.724, 2.807, 23.761], [7.725, 10.389, 23.72], [7.727, 6.568, 23.82]]}, "structure_relaxed_in_r2scan": {"lattice_angstrom": [[8.004, 0.0, 0.0], [0.0, 11.427, 0.0], [-2.278, -2.605, 43.708]], "species": ["Ga", "Ga", "Ga", "Ga", "Ga", "Ga", "Sc", "Sc", "Sc", "Sc", "Sc", "Sc", "Sc", "Sc", "Sc", "Sc", "Sc", "Sc", "P", "P", "P", "P", "Ga", "Ga", "P", "P", "Ga", "In", "Sc", "In", "Sc", "P", "P", "In", "In", "Ga", "P", "P", "P", "P", "Ga", "Ga", "Ga", "Ga", "In", "In", "In", "In", "P", "P", "P", "P", "Ga", "P", "Ga", "P", "Ga", "P", "Ga", "P", "P", "In", "P", "In", "P", "In", "P", "In", "Ga", "P", "Ga", "P", "Ga", "P", "Ga", "P", "P", "In", "P", "In", "P", "In", "P", "In", "Ga", "P", "Ga", "P", "Ga", "P", "Ga", "P", "P", "In", "P", "In", "P", "In", "P", "In", "Ga", "P", "Ga", "P", "Ga", "P", "Ga", "P", "P", "P", "P", "P", "In", "In", "In", "In", "Ga", "Ga", "Ga", "P", "Ga", "P", "P", "In", "P", "P", "P", "Sc", "Sc", "Sc", "Sc", "Sc", "Sc", "Ga", "Ga", "Ga", "P", "Ga", "Ga", "Ga", "Ga", "Ga", "Ga", "Ga", "Ga", "Sc", "Sc", "Sc", "Sc", "Sc", "Sc", "Sc", "Sc", "Sc", "Sc", "Sc", "Sc", "Ga", "Ga", "Ga", "Ga", "Ga", "Ga", "Ga", "Ga", "Ga", "Ga", "Ga", "Ga", "Sc", "Sc", "Sc", "Sc", "Sc", "Sc", "Sc", "Sc", "Sc", "Sc", "Sc", "Sc", "Ga", "Ga", "Ga", "Ga", "Ga", "Ga"], "cartesian_positions_angstrom": [[8.002, 1.568, -18.355], [4.008, 1.56, -18.348], [4.006, 5.397, -18.313], [8.007, 5.398, -18.308], [7.999, 9.162, -18.271], [4.012, 9.172, -18.26], [2.007, 3.493, -17.766], [6.004, 3.506, -17.762], [6.014, 11.107, -17.723], [1.994, 11.075, -17.708], [2.008, 7.257, -17.67], [6.003, 7.251, -17.643], [8.004, 1.847, -15.514], [3.999, 1.843, -15.504], [0.099, 8.988, -15.353], [3.906, 9.003, -15.323], [0.035, 5.375, -15.236], [3.975, 5.375, -15.238], [2.003, 3.58, -15.165], [2.007, 7.187, -15.092], [6.0, 3.58, -15.162], [6.006, 7.171, -15.027], [1.981, 11.196, -14.948], [6.016, 11.178, -14.911], [3.93, 11.683, -13.528], [8.06, 0.321, -13.495], [6.024, 9.091, -13.481], [2.021, 2.629, -12.536], [2.017, 6.71, -12.533], [6.053, 2.833, -12.499], [6.007, 6.43, -12.479], [0.068, 4.825, -12.279], [3.958, 4.816, -12.28], [0.567, 9.49, -12.196], [3.49, 9.458, -12.146], [6.038, 9.352, -10.98], [2.004, 1.209, -10.208], [6.005, 1.329, -10.223], [2.006, 7.115, -10.008], [6.014, 7.108, -9.959], [7.936, 11.316, -10.06], [4.074, 11.316, -10.061], [3.947, 5.734, -10.001], [0.068, 5.733, -9.996], [2.005, 2.76, -8.139], [6.006, 2.79, -8.106], [2.005, 8.609, -7.974], [6.006, 8.656, -7.881], [4.005, 4.365, -8.045], [0.005, 4.363, -8.042], [0.015, 10.154, -7.965], [3.995, 10.155, -7.966], [8.004, 0.0, -6.003], [6.003, 7.021, -6.003], [8.004, 5.714, -6.003], [6.003, 1.308, -6.003], [4.002, 0.0, -6.003], [2.001, 7.021, -6.003], [4.002, 5.714, -6.003], [2.001, 1.308, -6.003], [8.004, 10.119, -4.002], [6.003, 8.57, -4.002], [8.004, 4.406, -4.002], [6.003, 2.857, -4.002], [4.002, 10.119, -4.002], [2.001, 8.57, -4.002], [4.002, 4.406, -4.002], [2.001, 2.857, -4.002], [8.004, 0.0, -2.001], [6.003, 7.021, -2.001], [8.004, 5.714, -2.001], [6.003, 1.308, -2.001], [4.002, 0.0, -2.001], [2.001, 7.021, -2.001], [4.002, 5.714, -2.001], [2.001, 1.308, -2.001], [8.004, 10.119, 0.0], [6.003, 8.57, 0.0], [8.004, 4.406, 0.0], [6.003, 2.857, 0.0], [4.002, 10.119, 0.0], [2.001, 8.57, 0.0], [4.002, 4.406, 0.0], [2.001, 2.857, 0.0], [8.004, 0.0, 2.001], [6.003, 7.021, 2.001], [8.004, 5.714, 2.001], [6.003, 1.308, 2.001], [4.002, 0.0, 2.001], [2.001, 7.021, 2.001], [4.002, 5.714, 2.001], [2.001, 1.308, 2.001], [8.004, 10.119, 4.002], [6.003, 8.57, 4.002], [8.004, 4.406, 4.002], [6.003, 2.857, 4.002], [4.002, 10.119, 4.002], [2.001, 8.57, 4.002], [4.002, 4.406, 4.002], [2.001, 2.857, 4.002], [8.004, 0.0, 6.003], [6.003, 7.021, 6.003], [8.004, 5.714, 6.003], [6.003, 1.308, 6.003], [4.002, 0.0, 6.003], [2.001, 7.021, 6.003], [4.002, 5.714, 6.003], [2.001, 1.308, 6.003], [4.043, 4.328, 7.895], [3.992, 10.086, 7.936], [7.968, 10.098, 7.954], [0.008, 4.473, 8.024], [1.965, 2.888, 8.016], [6.06, 2.849, 8.01], [1.979, 8.542, 8.073], [5.997, 8.497, 8.123], [4.237, 5.691, 9.768], [7.882, 11.57, 9.8], [3.852, 11.521, 9.808], [1.884, 1.448, 10.091], [7.943, 5.505, 10.19], [5.862, 1.422, 10.094], [6.118, 6.991, 10.276], [2.224, 7.138, 10.504], [3.675, 9.847, 11.51], [7.776, 9.986, 11.598], [3.733, 4.496, 11.884], [6.151, 4.881, 12.482], [1.715, 0.604, 12.527], [5.798, 8.478, 12.558], [1.334, 4.824, 12.581], [5.801, 0.64, 12.548], [1.594, 8.565, 12.928], [3.678, 6.578, 13.255], [7.722, 2.66, 13.309], [3.772, 2.568, 13.291], [7.716, 6.677, 13.672], [3.74, 10.352, 13.759], [7.714, 10.457, 13.858], [1.715, 2.796, 14.827], [5.759, 2.789, 14.871], [5.665, 6.477, 15.025], [1.802, 6.475, 15.089], [1.742, 10.392, 15.225], [5.71, 10.372, 15.212], [7.725, 4.634, 15.649], [3.721, 0.992, 15.674], [3.727, 4.568, 15.685], [3.731, 8.384, 15.759], [7.738, 0.981, 15.764], [7.704, 8.384, 15.796], [5.684, 6.567, 17.903], [5.746, 2.772, 17.866], [5.738, 10.394, 17.989], [1.77, 6.568, 17.924], [1.714, 2.768, 17.873], [1.722, 10.394, 18.0], [3.728, 4.635, 18.564], [3.728, 0.902, 18.562], [3.729, 8.482, 18.613], [7.731, 4.678, 18.541], [7.733, 0.896, 18.594], [7.729, 8.447, 18.603], [5.733, 4.664, 20.18], [5.728, 0.896, 20.217], [5.731, 8.467, 20.247], [1.725, 4.663, 20.189], [1.729, 0.899, 20.223], [1.724, 8.464, 20.25], [3.732, 2.775, 20.902], [3.728, 10.401, 20.865], [3.731, 6.559, 20.889], [7.729, 2.785, 20.901], [7.731, 10.401, 20.877], [7.727, 6.557, 20.892], [5.732, 4.693, 23.068], [5.734, 0.884, 23.065], [5.722, 8.465, 23.099], [1.726, 4.694, 23.071], [1.723, 0.884, 23.067], [1.736, 8.465, 23.101], [3.73, 2.806, 23.758], [3.728, 10.395, 23.731], [3.727, 6.562, 23.797], [7.729, 2.8, 23.758], [7.731, 10.382, 23.743], [7.731, 6.567, 23.785]]}}], "notes_on_the_results": {"notes": ["at electron barriers under 0.15 eV the Fermi level is inside r²SCAN's own conduction band, whose electrons may hold the barrier up", "in all of its cells the two crystals have mixed, so the interface isn't abrupt: the barrier there is that of the mixed layer found, and not of the contact's own crystal and face, and the interface energy includes the heat of that reaction, as far as this thin cell and short search let it go", "the search could add or remove atoms at the chemical potentials given, as if from a reservoir, and the interface energy includes what that gained; had the two crystals been their only source, with pure elements left over or the alloy's proportions shifted, the same cells would give −0.05 J/m², or less if those elements reacted in turn"]}, "run_times": ["structure search with the learned potential PET-MAD, 6 runs (77 to 187 atoms): 371 to 858 s each on 16 vCPUs (AMD EPYC).", "r²SCAN relaxation in our DFT code, 4 runs (77 to 187 atoms): 32 to 479 s each on 16 vCPUs (AMD EPYC, Intel Xeon).", "r²SCAN single point in our DFT code (77 atoms): 396 s on 16 vCPUs (AMD EPYC).", "r²SCAN single point in our DFT code, 2 runs (171 to 187 atoms): 107 to 164 s each on 60 vCPUs (AMD EPYC).", "r²SCAN single point in our DFT code (169 atoms): 182 s on 16 vCPUs (AMD EPYC)."]}